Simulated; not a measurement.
{"formula": "HfNi2Cu", "space_group": "I4/mmm", "property": "Bader charges", "method": {"name": "r²SCAN, with Bader's analysis of the density", "program": "our DFT code", "known_error": "In our tests on over 100 crystals, our DFT code's and VASP's mean charges of an element differed by 0.01 e in the median, and by about 0.3 e at most, in perchlorates, where our DFT code's match a calculation with all the electrons."}, "notes": ["A Bader charge is not an oxidation state: in a salt it's usually smaller, and in an alloy it also counts how the atoms share the space.", "Our own script averages the atoms' charges, and gives any maximum of the density on a bond between two like atoms of a non-metal or metalloid to those atoms.", "Electrons between the atoms, as in an electride, count as an atom's unless the density has a maximum there.", "The values leave out spin–orbit coupling."], "caution": "The crystal's structure or ground state is in some doubt; see the notes after the results.", "structure": {"cell": {"a": 3.782, "c": 7.287}, "sites": [["Hf", "2a", 0, 0, 0], ["Ni", "4d", 0, 0.5, 0.25], ["Cu", "2b", 0, 0, 0.5]], "relaxed_in": "r²SCAN", "starting_structure": "a calculated one from the Alexandria database"}, "values": {"mean_charges_e": {"Hf": 1.58, "Ni": -0.59, "Cu": -0.39}, "mean_basin_volumes_Å3": {"Hf": 12.4, "Ni": 13.4, "Cu": 12.8}}, "ground_state": {"method": "r²SCAN", "program": "our DFT code", "energy_above_hull_meV_per_atom": 53, "magnetic_order": "none"}, "notes_on_the_results": {"notes": ["The remaining notes are on the crystal's structure and ground state.", "Another structure of this formula, one built by analogy in space group Pmmn, lies 6 meV per atom below the crystal."]}, "run_times": {"this_property": ["Our DFT code, r²SCAN single point with Bader charges (4 atoms, 3,888 k-points): 22 s on 4 vCPUs (Intel Xeon)."]}}